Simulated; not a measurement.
{"formula": "Hf2NiRuSb2", "space_group": "I-42d", "property": "phonon spectrum", "method": {"name": "harmonic phonons by finite displacements in r²SCAN", "program": "The DFT code for the forces and phonopy 4.13 for the interpolation, with our own scripts for the force constants and sums", "known_error": "In our tests of r²SCAN on insulators without moments, the highest optical frequency at Γ, without any longitudinal shift, was typically 1.3% from the measured one (91 crystals) and the entropy at 298 K 1.2% (62), with nine in ten within about 6 and 4%, but one soft polar mode was 30% too low."}, "notes": ["The force constants are from frozen waves at 4 distinct wavevectors, on a superlattice that is at least 12 Å across.", "The LO–TO splitting is from Born charges and ε∞ found by perturbation theory with r²SCAN.", "The optical frequencies at Γ are without the shift of the longitudinal modes.", "The sums over the modes are given whether or not the crystal survives to each temperature, and leave out anharmonicity and thermal expansion.", "An instability between the calculated wavevectors could be missed, as could a weak one to a uniform strain.", "The Debye temperature is that of a Debye spectrum with the same mean frequency, and can lie far from the usual one, which rests on the sound waves.", "The dispersion's lines are in the reciprocal axes of the conventional cell, and run from Γ up to the wave that doubles the primitive cell. A point with * is interpolated, which is least sure for the lowest branches, and can make a real mode imaginary. At ζ = 0 the longitudinal modes have their shift for that direction.", "Wavevectors q are in the reciprocal axes of the conventional cell.", "The values leave out spin–orbit coupling."], "caution": "The crystal's structure or ground state is in some doubt; see the notes after the results.", "values": {"has_imaginary_modes": false, "highest_frequency_cm-1": 254, "optical_frequencies_at_gamma_cm-1": [81, 99, 100, 101, 102, 102, 112, 132, 132, 147, 147, 153, 154, 154, 154, 167, 167, 168, 185, 195, 198, 198, 205, 205, 206, 209, 210, 213, 213, 216, 225, 225, 231], "highest_longitudinal_frequency_at_gamma_cm-1": 254, "frequencies_at_zone_boundary_cm-1": {"q = (0, 0, 1)": [65, 65, 67, 67, 94, 94, 102, 102, 103, 103, 118, 118, 148, 148, 153, 153, 155, 155, 165, 165, 165, 165, 198, 198, 204, 204, 206, 206, 208, 208, 214, 214, 232, 232, 250, 250], "q = (1/2, 0, 1/2)": [69, 75, 78, 81, 94, 96, 108, 109, 118, 118, 128, 129, 141, 142, 146, 147, 158, 162, 163, 165, 168, 170, 178, 183, 201, 206, 206, 208, 209, 211, 213, 214, 224, 228, 236, 252], "q = (1/2, 1/2, 0)": [86, 86, 97, 97, 100, 100, 102, 102, 129, 129, 139, 139, 143, 143, 143, 143, 152, 152, 156, 156, 168, 168, 177, 177, 205, 205, 208, 208, 209, 209, 214, 214, 224, 224, 233, 233]}, "dispersion_cm-1": {"(ζ, 0, 0)": {"ζ = 0": [0, 0, 0, 81, 99, 100, 101, 102, 102, 112, 132, 132, 147, 147, 153, 154, 154, 154, 167, 168, 168, 185, 195, 198, 198, 205, 205, 206, 209, 210, 213, 216, 222, 225, 231, 254], "ζ = 1/2*": [65, 66, 85, 88, 96, 99, 99, 102, 113, 127, 135, 136, 140, 141, 148, 150, 153, 156, 159, 165, 167, 172, 172, 194, 198, 206, 206, 206, 209, 211, 213, 216, 222, 232, 234, 252], "ζ = 1": [65, 65, 67, 67, 94, 94, 102, 102, 103, 103, 118, 118, 148, 148, 153, 153, 155, 155, 165, 165, 165, 165, 198, 198, 204, 204, 206, 206, 208, 208, 214, 214, 232, 232, 250, 250]}, "(ζ, ζ, 0)": {"ζ = 0": [0, 0, 0, 81, 99, 100, 101, 102, 102, 112, 132, 132, 147, 147, 153, 154, 154, 154, 167, 168, 168, 185, 195, 198, 198, 205, 205, 206, 209, 210, 213, 216, 222, 225, 231, 254], "ζ = 1/4*": [49, 51, 87, 89, 103, 104, 106, 111, 111, 114, 122, 127, 140, 141, 144, 156, 157, 162, 165, 166, 168, 174, 178, 190, 202, 204, 207, 208, 209, 211, 214, 216, 223, 226, 227, 248], "ζ = 1/2": [86, 86, 97, 97, 100, 100, 102, 102, 129, 129, 139, 139, 143, 143, 143, 143, 152, 152, 156, 156, 168, 168, 177, 177, 205, 205, 208, 208, 209, 209, 214, 214, 224, 224, 233, 233]}, "(0, 0, ζ)": {"ζ = 0": [0, 0, 0, 81, 99, 100, 101, 102, 102, 112, 132, 132, 147, 147, 153, 154, 154, 154, 167, 167, 170, 185, 195, 198, 198, 205, 205, 206, 210, 210, 213, 213, 225, 225, 231, 253], "ζ = 1/2*": [35, 35, 65, 88, 90, 90, 98, 101, 101, 116, 116, 118, 151, 151, 153, 154, 161, 161, 163, 166, 166, 172, 197, 198, 200, 200, 207, 207, 208, 209, 213, 213, 229, 229, 241, 253], "ζ = 1": [65, 65, 67, 67, 94, 94, 102, 102, 103, 103, 118, 118, 148, 148, 153, 153, 155, 155, 165, 165, 165, 165, 198, 198, 204, 204, 206, 206, 208, 208, 214, 214, 232, 232, 250, 250]}}, "density_of_states": {"bin_width_cm-1": 20, "percent_of_modes": [0, 0, 1, 3, 11, 11, 7, 15, 14, 3, 22, 8, 3]}, "mean_frequency_cm-1": 159, "mean_frequency_by_element_cm-1": {"Hf": 127, "Ni": 196, "Ru": 195, "Sb": 155}, "debye_temperature_of_the_mean_frequency_K": 305, "widest_gap_cm-1": 0, "zero_point_energy_meV_per_atom": 29.6, "vibrational_free_energy_meV_per_atom": {"50 K": 29, "100 K": 26, "200 K": 7, "298 K": -23, "600 K": -158, "1000 K": -397}, "vibrational_entropy_J_per_K_mol_atoms": {"50 K": 2.9, "100 K": 10.9, "200 K": 24.6, "298 K": 33.8, "600 K": 50.7, "1000 K": 63.3}, "isochoric_heat_capacity_J_per_K_mol_atoms": {"50 K": 6.9, "100 K": 16.3, "200 K": 22.2, "298 K": 23.6, "600 K": 24.6, "1000 K": 24.8}, "isochoric_specific_heat_at_298_K_J_per_g_K": 0.187, "mean_on_site_force_constant_N_per_m": {"Hf": 189, "Ni": 137, "Ru": 240, "Sb": 185}, "rms_displacement_along_one_axis_at_298_K_Å": {"Hf": 0.062, "Ni": 0.069, "Ru": 0.058, "Sb": 0.063}, "rms_displacement_along_one_axis_at_0_K_Å": {"Hf": 0.029, "Ni": 0.04, "Ru": 0.031, "Sb": 0.032}, "rms_displacement_by_axis_at_298_K_Å": {"Hf": {"c": 0.062, "perpendicular to c": 0.062}, "Ni": {"c": 0.069, "perpendicular to c": 0.068}, "Ru": {"c": 0.058, "perpendicular to c": 0.058}, "Sb": {"c": 0.063, "perpendicular to c": 0.063}}}, "structure": {"cell": {"a": 6.184, "c": 12.343}, "sites": [["Hf", "8d", 0.2479, 0.25, 0.125], ["Ni", "4a", 0, 0, 0], ["Ru", "4b", 0, 0, 0.5], ["Sb", "8d", 0.7551, 0.25, 0.125]], "relaxed_in": "r²SCAN", "starting_structure": "a calculated one from the Open Quantum Materials Database"}, "ground_state": {"method": "r²SCAN", "program": "dft", "energy_above_hull_meV_per_atom": 0, "magnetic_order": "none"}, "notes_on_the_results": {"notes": ["The zone's boundary is listed only where a wave doubles the cell. The softest mode there has 51% of its kinetic energy on Hf, 32% on Sb and 12% on Ru, and moves the atoms mostly perpendicular to c.", "The spectrum has no gap wider than 6 cm⁻¹.", "The remaining notes are on the crystal's structure and ground state.", "Without spin–orbit coupling, a narrow gap in r²SCAN of a compound of Sb, Te, Hg or Tl can be too wide as well as too narrow."]}, "run_times": {"this_property": ["r²SCAN single point (12 atoms, 256 k-points): 68 s on 4 vCPUs (Intel Xeon).", "r²SCAN single point, 47 runs: from 25 s (12 atoms, 256 k-points) to 3.2 min (24 atoms, 128 k-points) on 16 vCPUs, summing to 86 min.", "r²SCAN DFPT permittivity and Born charges with their ground state (12 atoms, 5×5×5 k-mesh, further k-points of its own for the field's response): 74 s on 16 vCPUs (Intel Xeon).", "phonopy, phonon spectrum and thermal properties from given force constants (12 atoms): 3 s on 4 vCPUs (AMD EPYC).", "phonopy, phonon density of states from given force constants (12 atoms): 2 s on 4 vCPUs (AMD EPYC).", "phonopy, phonon dispersion from given force constants (12 atoms): 2 s on 4 vCPUs (AMD EPYC).", "Together these used 23 vCPU-hours."]}}